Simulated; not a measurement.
{"formula": "YScZr2As4", "space_group": "P2/m", "property": "plasma frequency and Fermi velocity", "method": {"name": "r²SCAN", "program": "The DFT code and BoltzTraP2 26.3.1", "known_error": "In our tests on 28 metals, its plasma frequencies missed the measured ones by 13% in the median and were mostly too high, most of all in the magnets Fe and FeSn, at 1.7 and 2.6 times the measured."}, "notes": ["BoltzTraP2 interpolated the bands from 2403 irreducible k-points. The sums over the Fermi surface are at 300 K, without spin–orbit coupling. The plasma frequency is Drude's, unscreened. All electrons are taken to have one mean free path λ, which isn't calculated. Correlations that make electrons heavier are left out."], "values": {"plasma_frequency_eV": 4.55, "rms_fermi_velocity_1e5_m_per_s": 6.17, "resistivity_times_mean_free_path_1e-16_ohm_m2": 15.6, "lowest_plasma_frequency_eV": 4.23, "highest_plasma_frequency_eV": 4.77, "resistivity_times_mean_free_path_along_best_axis_1e-16_ohm_m2": 14.4, "resistivity_times_mean_free_path_along_worst_axis_1e-16_ohm_m2": 17.6}, "structure": {"cell": {"a": 6.763, "b": 3.909, "c": 6.839, "beta": 109.32}, "sites": [["Y", "1a", 0, 0, 0], ["Sc", "1e", 0.5, 0.5, 0], ["Zr", "1f", 0, 0.5, 0.5], ["Zr", "1g", 0.5, 0, 0.5], ["As", "2m", 0.2551, 0, 0.7462], ["As", "2n", 0.2592, 0.5, 0.2586]], "relaxed_in": "r²SCAN", "starting_structure": "a calculated one from the Alexandria database"}, "ground_state": {"method": "r²SCAN", "program": "dft", "energy_above_hull_meV_per_atom": 32, "magnetic_order": "none"}, "notes_on_the_results": {"notes": ["The plasma frequency is 4.77 eV at 4° from a, 4.62 along b and 4.23 at 4° from the normal to the ab plane, with a root mean square of 4.55. On their own k-mesh, these sums have 0.44 states per eV and atom at the Fermi level.", "The resistivity times λ is 14.4 × 10⁻¹⁶ Ω m² at 6° from a, 15.1 along b and 17.6 at 6° from the normal to the ab plane, with a harmonic mean of 15.6."]}, "run_times": {"this_property": ["r²SCAN single point with band energies, 8 runs (8 atoms, 250 k-points): from 11 s (bands at 126 k-points) to 26 s (bands at 1,201 k-points) on 16 vCPUs (AMD EPYC), summing to 2.3 min.", "BoltzTraP2, band interpolation and Boltzmann transport, 4 runs (8 atoms, 6 bands): from 4 s (330 irreducible k-points) to 29 s (2,403 irreducible k-points) on 4 vCPUs (AMD EPYC), summing to 43 s.", "Together these used 39 vCPU-minutes."]}}